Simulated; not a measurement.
{"formula": "YbSe", "space_group": "Fm-3m", "property": "the band gap in the modified Becke–Johnson potential, a semilocal stand-in for a hybrid", "method": {"name": "the mBJ potential, starting from the crystal as relaxed in r²SCAN+rVV10", "program": "VASP 6.6.1", "run_in": "mBJ", "in_general": "Tran and Blaha's potential (2009) is made for gaps. It is self-consistent on the ground state's structure and magnetic order, without spin–orbit coupling. In our tests against measured gaps, it erred by 0.2 eV without bias for 29 common s–p semiconductors, where r²SCAN was 0.55 too low. mBJ averaged 0.7 too low for wide-gap insulators, 0.4 for empty d shells and 1.3 for copper(I). Open d shells can be far off. VASP gives the potential and its levels, and our own scripts find the band edges.", "caveats": ["In an insulator, potentials of this kind put the f levels of Yb too near the Fermi level. So a real gap that involves them usually comes out too small, and is often missing where the shell holds electrons.", "The authors of mBJ fitted its two parameters to the measured band gaps of 23 solids, and this crystal may have been among them."]}, "notes": ["In an insulator, potentials of this kind put the f levels of Yb too near the Fermi level. So a real gap that involves them usually comes out too small, and is often missing where the shell holds electrons."], "values": {"band_gap_in_mBJ_in_eV": 0, "excess_of_the_least_direct_gap_over_the_band_gap_in_mBJ_in_eV": null}, "structure": {"cell": {"a": 5.783}, "sites": [["Yb", "4a", 0, 0, 0], ["Se", "4b", 0.5, 0.5, 0.5]], "relaxed_in": "r²SCAN+rVV10", "starting_structure": "a measured one from the Crystallography Open Database"}, "notes_on_the_results": {"notes": ["Band gap in mBJ, by VASP, on the structure that r²SCAN+rVV10 gave: none, as the valence and conduction bands overlap, by at least 0.11 eV.", "The potential's strength c, which follows from the cell's mean of |∇ρ|/ρ, is 1.26. Becke and Johnson's own potential has c = 1.", "Band gap in r²SCAN+rVV10 itself, by our DFT code in the ground state: none, as the valence and conduction bands overlap, by at least 0.15 eV."]}, "run_times": {"this_calculation": ["VASP, mBJ ground state and band-edge search (2 atoms, 432 k-points): 66 s on 16 vCPUs (AMD EPYC)."]}}